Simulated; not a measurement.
{"material": "amorphous Si₇₉Al₁₃P₈ oxide", "family": "silicate glasses and oxynitrides", "design": {"base": "Si", "second": "Al", "second_percent": 13, "third": "P", "third_percent": 8, "fourth": null, "fourth_percent": 0, "nitrogen": 0}, "nominal_atomic_percent": {"Al": 4.37, "O": 66.39, "P": 2.69, "Si": 26.55}, "method": "One cell of this glass, which learned potentials quenched from the melt and DFT then relaxed. One cell's values scatter about the glass's. Springs kept the hot anions from pairing. So fast a quench leaves more disorder than a real glass has, and the composition may really crystallise or unmix. VASP then calculated the cells in r²SCAN+rVV10 at one k-point, without spin. A cell counts as relaxed if no force is over 0.15 eV/Å. A learned potential proposes how the ions follow a strain or a field, and directions in which it slides are pinned. That can leave one cell's modulus a fifth too high. The moduli are Voigt's averages, an upper bound. Neighbours are counted within 1.32 times the cation's usual distance to its three nearest anions, and their means are over the cations. The mean bond length averages each kind of bond's median. The formation energy is from the elements' crystals and molecules, whose runs had their own cutoff and k-meshes, with no correction. The electrons' responses are plain r²SCAN's. The spectrum is of independent electrons on a finer mesh, with the empty bands raised by HSE06's shift. Tauc's line is fitted where α is 30,000 to 200,000 per cm, and no gap is given where it ends well below the cells' lowest transitions. The index is at 633 nm, from ε∞ in a finite field, with that spectrum's dispersion.", "check_against_measurements": {"summary": "Against measurements on dense films and bulk glasses of oxides and oxynitrides, this method's mean error, and its root-mean-square error in a change, were: density 1% low and 5% (45 cases); Young's modulus 18% low and 21% (29 cases); index 1% high and 3% (34 cases); dielectric constant κ 3% low and 37% (76 cases); Tauc gap 13% low and 23% (31 cases, and 1 with no value). Over amorphous materials of all sorts, they were 1% high and 2% for 50 bond lengths, and 1% high and 13% for 53 coordination numbers. No formation energy or thermal conductivity was compared.", "properties": {"density": {"bar": "met", "least_change_taken_as_resolved": "12%"}, "Young's modulus": {"bar": "missed, with an error in a change of 21% (23% among films), against a bar of 11% and 64% for predicting no change", "least_change_taken_as_resolved": "26%"}, "refractive index": {"bar": "missed, with an error in a change of 4.1% among films, against a bar of 3.5% and 19% for predicting no change", "least_change_taken_as_resolved": "7%"}, "dielectric constant κ": {"bar": "missed, with an error in a change of 37% (45% among films), against a bar of 15% and 90% for predicting no change", "least_change_taken_as_resolved": "57%"}, "Tauc gap": {"bar": "missed, with an error in a change of 23%, against a bar of 9% and 39% for predicting no change", "least_change_taken_as_resolved": "26%"}, "mean bond length": {"bar": "missed, with an error in a change of 2.7% among films, against a bar of 2% and 22% for predicting no change", "least_change_taken_as_resolved": "4%"}, "mean coordination number": {"bar": "missed, with an error in a change of 13% (15% among films), against a bar of 10% and 69% for predicting no change", "least_change_taken_as_resolved": "17%"}}}, "atoms_in_the_cell": {"Al": 5, "O": 67, "P": 3, "Si": 26}, "density_g_per_cm3": 2.276, "youngs_modulus_gpa": 65.392, "mean_coordination": 4.0, "mean_bond_length_angstrom": 1.627, "formation_energy_ev_per_atom": -2.922, "bulk_modulus_gpa": 40.297, "shear_modulus_gpa": 26.592, "failures": [], "structure_from_the_learned_potential": {"cubic_cell_side_angstrom": 11.382, "positions_angstrom": {"Al": [[9.292, 10.195, 11.284], [3.19, 0.221, 8.653], [6.701, 1.95, 3.171], [10.131, 11.089, 8.892], [2.771, 7.516, 1.751]], "O": [[2.499, 7.247, 0.019], [0.491, 4.986, 9.327], [2.922, 9.297, 1.792], [11.305, 1.658, 5.401], [3.236, 6.155, 5.539], [8.424, 9.81, 3.172], [9.914, 4.875, 5.689], [0.499, 5.965, 6.927], [2.744, 0.611, 10.247], [8.055, 4.786, 1.611], [9.354, 2.668, 0.487], [10.28, 0.401, 10.555], [9.193, 2.702, 6.771], [8.054, 0.958, 3.61], [2.572, 4.491, 7.469], [5.72, 10.471, 9.73], [3.36, 3.177, 5.26], [2.755, 2.089, 1.1], [10.557, 11.301, 3.642], [5.731, 7.87, 9.715], [3.266, 8.967, 5.533], [6.086, 5.424, 3.098], [5.286, 7.487, 4.601], [4.411, 1.248, 8.14], [6.935, 0.514, 7.919], [7.506, 4.826, 6.692], [5.144, 9.143, 0.632], [1.627, 6.5, 2.497], [3.592, 0.411, 5.336], [4.851, 2.113, 10.94], [2.538, 10.611, 7.448], [5.065, 10.074, 2.98], [4.32, 6.961, 2.165], [9.56, 5.036, 10.875], [9.436, 7.681, 2.208], [8.411, 5.852, 3.782], [8.484, 10.476, 9.528], [4.836, 7.595, 7.161], [7.223, 1.079, 10.511], [1.341, 3.79, 2.274], [1.281, 10.708, 5.09], [3.416, 6.781, 9.153], [10.655, 0.865, 7.811], [6.699, 2.083, 1.462], [5.668, 1.877, 5.964], [0.92, 4.981, 4.553], [10.809, 9.571, 8.469], [10.665, 9.139, 11.021], [6.307, 3.048, 8.209], [5.006, 1.878, 3.556], [1.46, 1.307, 3.34], [10.285, 7.088, 9.418], [0.316, 3.264, 7.378], [4.167, 11.334, 0.97], [5.015, 4.634, 6.458], [10.674, 5.368, 2.542], [7.47, 3.501, 3.722], [8.027, 9.264, 0.614], [9.386, 0.108, 1.367], [5.83, 5.582, 8.683], [0.224, 1.646, 1.116], [1.296, 8.107, 9.404], [6.84, 7.794, 2.476], [3.485, 9.132, 9.983], [9.456, 4.837, 8.323], [10.649, 7.028, 4.577], [7.16, 3.659, 10.842]], "P": [[4.31, 9.985, 1.737], [7.5, 4.838, 3.064], [2.637, 7.8, 10.025]], "Si": [[10.188, 1.31, 0.51], [0.874, 5.173, 2.923], [4.099, 7.565, 5.687], [11.051, 8.492, 9.61], [8.122, 8.653, 2.086], [3.61, 1.208, 0.088], [8.535, 4.034, 0.228], [0.47, 0.535, 4.382], [5.821, 1.65, 7.538], [5.114, 9.166, 10.423], [6.177, 4.497, 7.53], [9.058, 11.273, 3.053], [0.999, 4.658, 7.802], [9.006, 4.302, 6.87], [11.224, 5.777, 5.465], [10.71, 2.093, 6.827], [10.308, 5.491, 9.513], [2.715, 10.504, 5.835], [4.997, 6.937, 8.613], [9.822, 6.545, 3.246], [7.086, 11.31, 9.412], [6.424, 2.257, 11.309], [5.584, 7.023, 3.086], [1.448, 2.215, 2.006], [4.336, 1.83, 4.993], [3.458, 4.597, 6.089]]}}, "structure_relaxed_by_dft": {"cubic_cell_side_angstrom": 11.399, "positions_angstrom": {"Al": [[9.312, 10.215, 11.307], [3.176, 0.225, 8.657], [6.707, 1.959, 3.173], [10.156, 11.11, 8.918], [2.776, 7.532, 1.756]], "O": [[2.52, 7.276, 0.025], [0.487, 4.994, 9.338], [2.94, 9.313, 1.796], [11.317, 1.637, 5.431], [3.24, 6.157, 5.538], [8.449, 9.822, 3.17], [9.929, 4.891, 5.706], [0.504, 5.986, 6.933], [2.746, 0.607, 10.256], [8.062, 4.786, 1.615], [9.359, 2.671, 0.495], [10.299, 0.405, 10.582], [9.21, 2.711, 6.785], [8.053, 0.954, 3.608], [2.578, 4.502, 7.478], [5.751, 10.484, 9.758], [3.357, 3.168, 5.274], [2.754, 2.064, 1.108], [10.57, 11.33, 3.642], [5.736, 7.882, 9.715], [3.271, 8.976, 5.531], [6.108, 5.437, 3.094], [5.301, 7.487, 4.614], [4.424, 1.221, 8.159], [6.954, 0.515, 7.933], [7.51, 4.826, 6.7], [5.15, 9.144, 0.63], [1.627, 6.517, 2.499], [3.591, 0.405, 5.333], [4.855, 2.11, 10.962], [2.539, 10.628, 7.448], [5.082, 10.094, 2.971], [4.323, 6.979, 2.184], [9.568, 5.039, 10.887], [9.441, 7.684, 2.204], [8.434, 5.845, 3.78], [8.509, 10.5, 9.553], [4.826, 7.598, 7.168], [7.233, 1.087, 10.526], [1.353, 3.799, 2.275], [1.281, 10.715, 5.084], [3.412, 6.801, 9.17], [10.68, 0.897, 7.867], [6.705, 2.092, 1.465], [5.667, 1.862, 5.974], [0.916, 4.991, 4.554], [10.829, 9.59, 8.484], [10.692, 9.166, 11.041], [6.304, 3.045, 8.216], [5.014, 1.884, 3.562], [1.454, 1.324, 3.357], [10.309, 7.103, 9.44], [0.315, 3.288, 7.371], [4.181, 11.335, 0.952], [5.018, 4.63, 6.458], [10.695, 5.377, 2.539], [7.479, 3.507, 3.721], [8.041, 9.286, 0.614], [9.396, 0.112, 1.372], [5.817, 5.579, 8.687], [0.213, 1.659, 1.138], [1.303, 8.125, 9.438], [6.851, 7.81, 2.487], [3.499, 9.147, 9.994], [9.464, 4.856, 8.333], [10.659, 7.039, 4.58], [7.166, 3.664, 10.857]], "P": [[4.326, 9.996, 1.73], [7.514, 4.842, 3.064], [2.646, 7.821, 10.046]], "Si": [[10.201, 1.317, 0.519], [0.882, 5.183, 2.922], [4.101, 7.57, 5.69], [11.073, 8.51, 9.629], [8.132, 8.666, 2.085], [3.614, 1.197, 0.086], [8.543, 4.04, 0.228], [0.468, 0.535, 4.392], [5.83, 1.64, 7.549], [5.131, 9.179, 10.434], [6.177, 4.496, 7.534], [9.07, 11.293, 3.055], [1.003, 4.676, 7.811], [9.015, 4.313, 6.881], [11.24, 5.791, 5.473], [10.728, 2.102, 6.85], [10.32, 5.502, 9.527], [2.716, 10.511, 5.833], [4.994, 6.943, 8.621], [9.839, 6.553, 3.244], [7.108, 11.331, 9.428], [6.43, 2.261, 11.328], [5.596, 7.034, 3.094], [1.45, 2.22, 2.014], [4.337, 1.824, 4.998], [3.459, 4.597, 6.092]]}}, "run_times": ["melt and quench on the learned potential PET-MAD-S 1.6 (with VASP's single points, to correct its pressure), 6 runs (98 to 104 atoms): 7,483 to 10,405 s each on 4 vCPUs (AMD EPYC).", "r²SCAN+rVV10 relaxation in VASP, 6 runs (98 to 104 atoms): 229 to 712 s each on 16 vCPUs (AMD EPYC, Intel Xeon).", "r²SCAN response to a field in VASP, 4 runs (98 to 104 atoms): 1,008 to 1,973 s each on 16 vCPUs (AMD EPYC).", "r²SCAN response to a field in VASP (again, by damped steps, as the Born charges had missed their sum rule), 3 runs (98 to 104 atoms): 1,876 to 5,935 s each on 16 vCPUs (AMD EPYC).", "r²SCAN+rVV10 force constants in VASP, 4 runs (98 to 104 atoms): 427 to 773 s each on 16 vCPUs (AMD EPYC, Intel Xeon).", "r²SCAN+rVV10 elastic constants in VASP, 6 runs (98 to 104 atoms): 957 to 1,142 s each on 16 vCPUs (AMD EPYC, Intel Xeon).", "HSE06 levels in VASP, 4 runs (98 to 104 atoms): 97 to 270 s each on 16 vCPUs (AMD EPYC, Intel Xeon).", "r²SCAN optical spectrum in VASP, 4 runs (98 to 104 atoms): 408 to 690 s each on 16 vCPUs (AMD EPYC, Intel Xeon)."]}